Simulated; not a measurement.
{"formula": "Zn2TeSe", "space_group": "Cm", "property": "point defect", "of": {"defect": "Se vacancy", "site": ["Se", "2a", 0.9276, 0, 0.2906]}, "method": {"name": "DD-RSH-CAM supercell at one k-point, with the atoms held where r²SCAN+rVV10 left them after a search in PBEsol, and corrected for its size", "program": "VASP 6.6.1, with our DFT code for the band gap and the permittivities, and pydefect 0.10.1 for the correction", "known_error": "Seven anion vacancies' levels were 0.2 eV from measured ones on average."}, "notes": ["Charges from +2 to −4 were calculated, in a supercell of 48 atoms whose images lie 11.0 Å apart. There, at one mean-value k-point, away from Γ, VASP relaxed 20 defect structures with PBEsol, and then, with r²SCAN+rVV10, the best at each charge that the defect held. A relaxation stops, often at its first step in the second functional, once it is predicted to gain under 4 meV more in the first or 8 meV in the second, and that gain is counted. One that runs out of steps may have up to 50 meV left. The size correction (after Kumagai and Oba) uses a static permittivity of 9.9 to 10.1 by axis. Of two sites it is on the one that is lowest at a charge of +2, by 0.05 eV in PBEsol. Its other charges were started only there, and on another site its levels may differ.", "VASP then ran DD-RSH-CAM on seven of the defect's structures and on the perfect cell, with the atoms held. Those are the states that were stable in r²SCAN or might become so, and the hybrid hasn't tested any other charge. The valence-band top is the perfect cell's highest level, moved by r²SCAN's step from its k-point to the true top, and the gap of 2.6 eV is DD-RSH-CAM's by our DFT code. These values leave out spin–orbit coupling, which narrows the ground state's gap by 0.17 eV. DD-RSH-CAM's share of exact exchange falls from 100% at short range to 14% at long range, which is the inverse of the crystal's electronic permittivity, and is half way between at 0.4 Å.", "Only the nearest neighbours are listed, so longer bonds may be left out.", "The remaining notes are on the crystal's structure and ground state.", "The gap in r²SCAN+rVV10 is typically 20 to 30% too narrow, by our tests.", "With spin–orbit coupling a gap in r²SCAN+rVV10 is usually too narrow, so it needn't be nearer the real one than the gap without."], "caution": "Some of these results are doubtful; see the notes after them.", "structure": {"cell": {"a": 13.736, "b": 4.154, "c": 7.17, "beta": 100.22}, "sites": [["Zn", "2a", 0, 0, 0], ["Zn", "2a", 0.2363, 0, 0.7482], ["Zn", "2a", 0.4827, 0, 0.4668], ["Zn", "2a", 0.7463, 0, 0.2215], ["Te", "2a", 0.4301, 0, 0.8009], ["Te", "2a", 0.6761, 0, 0.54], ["Se", "2a", 0.1819, 0, 0.0543], ["Se", "2a", 0.9276, 0, 0.2906]], "relaxed_in": "r²SCAN+rVV10", "starting_structure": "a calculated one from the Alexandria database"}, "values": {"host_band_gap_eV": 2.59, "stable_charges": [2, 0, -2], "further_charges_may_be_stable": true, "transition_levels": [{"charges": "+2/0", "above_valence_band_eV": 1.05, "below_conduction_band_eV": 1.54}, {"charges": "0/-2", "above_valence_band_eV": 1.97, "below_conduction_band_eV": 0.62}]}, "ground_state": {"method": "r²SCAN+rVV10", "program": "our DFT code", "energy_above_hull_meV_per_atom": 18, "magnetic_order": "none"}, "notes_on_the_results": {"notes": ["As the Fermi level rises through the gap, the defect's charge goes from +2 to 0, then −2. (+2/0) lies 1.05 eV above the valence-band top and 1.54 eV below the conduction-band bottom. It takes more than one electron at once (negative U), and there the charge +1 lies 0.53 eV higher. (0/−2) lies 1.97 eV above the valence-band top and 0.62 eV below the conduction-band bottom. It takes more than one electron at once, but there the charge −1 lies 0.05 eV higher, so near that a negative U isn't shown.", "Counting from the valence-band top, the study from r²SCAN+rVV10's energies, in HSE06's gap of 2.1 eV, has (+2/0) at 0.81 eV; (0/−2) at 1.47 eV. That puts (+2/0) 1.29 eV and (0/−2) 0.63 eV below HSE06's conduction-band bottom.", "At a charge of +2, its 4 nearest Zn (at first 2.45 to 2.48 Å away) move about 0.65 Å outwards. At a charge of 0, its 4 nearest Zn (at first 2.45 to 2.48 Å away) move by up to 0.7 Å outwards and 0.7 Å inwards. At a charge of −2, one Zn atom nearby moves 1.2 Å towards the site, and then has 1 Zn at 2.42 Å, 1 Se at 2.63 Å and 1 Te at 2.79 Å, while one other Zn atom moves 1.0 Å towards the site.", "Another form of this crystal is 4 meV per atom lower, so this one may be unstable to a distortion that this supercell can't hold."]}, "run_times": {"this_property": ["Our DFT code, r²SCAN DFPT permittivity and Born charges with their ground state (8 atoms, 80 k-points, 480-point k-mesh for the density and further k-points of its own for the field's response): 91 s on 16 vCPUs (AMD EPYC).", "Our DFT code, RPA@r²SCAN dielectric matrix at one q-point with its ground state (8 atoms, 4 k-points, 840 empty bands, 150 eV screening cutoff): 21 s on 16 vCPUs (AMD EPYC).", "Our DFT code, DD-RSH-CAM single point (8 atoms, 64 k-points): 2.0 min on 16 vCPUs (AMD EPYC).", "Our DFT code, DD-RSH-CAM's screened stand-in single point with band energies (8 atoms, 64 k-points, bands at 1 k-point): 2.3 min on 16 vCPUs (AMD EPYC).", "Our DFT code, r²SCAN single point, 2 runs (8 atoms): 9 s (60 k-points) and 20 s (192 k-points) on 4 vCPUs (AMD EPYC).", "Our DFT code, r²SCAN single point with band energies, 4 runs (8 atoms): from 11 s (60 k-points, bands at 15 k-points) to 27 s (60 k-points, bands at 108 k-points) on 4 vCPUs (AMD EPYC), summing to 63 s.", "Our DFT code, HSE06 single point with band energies (8 atoms, 64 k-points, bands at 1 k-point): 72 s on 16 vCPUs (AMD EPYC).", "Our DFT code, r²SCAN DFPT Γ-point phonons, permittivity and Born charges with their ground state (8 atoms, 80 k-points, 480-point k-mesh for the density and further k-points of its own for the field's response): 2.2 min on 16 vCPUs (AMD EPYC).", "pydefect, finite-size charge corrections, 29 runs: 1 to 4 s each on 4 vCPUs (AMD EPYC), summing to 62 s.", "Its runs, timed or not, include those on the perfect crystal, and the semilocal search for the defect's structures."]}}